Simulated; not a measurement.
{"formula": "NpNi", "space_group": "Fd-3m", "property": "magnetic ground state among collinear orders", "method": {"name": "r²SCAN", "program": "dft", "known_error": "On compounds of Ce, Yb and the actinides in our tests, it told rightly whether a magnet has a net moment or is an antiferromagnet in 29 of 41, and gave moments to 30 of 43 that have no magnetic order."}, "notes": ["The moments are spins alone, and a site's is that within a sphere whose radius is about 0.4 of its atom's shortest bond.", "The values with spin–orbit coupling rest on a further run, with no atom moved and the spins started along c. All the others leave it out. A small change in an actinide's spin doesn't show that the coupling matters little.", "A partly filled 5f shell has several states in r²SCAN, and a calculation can end in one that is up to 0.1 eV per atom above the lowest, with another gap and another ranking of the magnetic orders. In our tests, r²SCAN's volumes for metals with moments on uranium, plutonium or americium ran from 6% too small to 15% too large.", "The moments on neptunium are the spins alone, without the orbital moment, which opposes the spin and is usually as large or larger. The real moments on neptunium, and their order, may be quite different, and in many such metals they vanish.", "The fillings of the 5f orbitals in these states weren't compared, so some of the difference between them may not be a coupling of the spins.", "In an intermetallic compound, boride, carbide or silicide of a transition metal, the gap in r²SCAN can be too wide as well as too narrow."], "caution": "Some of these results are doubtful; see the notes after them.", "structure": {"origin_choice": 2, "cell": {"a": 6.21}, "sites": [["Np", "8a", 0.125, 0.125, 0.125], ["Ni", "8b", 0.375, 0.375, 0.375]], "relaxed_in": "r²SCAN", "starting_structure": "a calculated one from the Alexandria database"}, "values": {"magnetic_order": "antiferromagnetic", "kind_of_order_is_decided_in_this_method": true, "net_moment_μB_per_formula_unit": 0.0, "site_moments_μB": {"Np": [2.28, -2.28], "Ni": [0.21, -0.21]}, "with_spin_orbit": {"sizes_of_spin_moments_μB": {"Np": 1.99, "Ni": 0.19}}, "without_it_on_the_same_k_points": {"sizes_of_spin_moments_μB": {"Np": 2.28, "Ni": 0.21}}, "list_of_orders": [{"order": "the ground state's order (spins opposed in all of the Np–Np pairs at 2.70 Å and all at 5.18 Å)", "energy_meV_per_magnetic_atom": -166}, {"order": "spins opposed in 3/4 of the Np–Np pairs at 2.70 Å and 1/4 at 5.18 Å", "energy_meV_per_magnetic_atom": -135}, {"order": "spins opposed in half of the Np–Np pairs at 2.70 Å and half at 5.18 Å", "energy_meV_per_magnetic_atom": -103}, {"order": "spins opposed in 3/4 of the Np–Np pairs at 2.70 Å and 5/12 at 5.18 Å", "energy_meV_per_magnetic_atom": -95}, {"order": "parallel spins", "energy_meV_per_magnetic_atom": 0}]}, "ground_state": {"method": "r²SCAN", "program": "dft", "energy_above_hull_meV_per_atom": 0}, "notes_on_the_results": {"notes": ["By their coarse meshes of k-points, the list's energies can be several meV off.", "Spins are opposed in all of the Np–Np pairs at 2.69 Å. The spins form alternating (100) layers, 1.6 Å apart.", "This is the lowest state found from seven collinear starts. The list's distances and energies, per Np, are from rougher runs with fewer k-points, on the structure relaxed from parallel spins. With the two compared states relaxed and with the full k-points, this state lies 171 meV per Np below parallel spins. The list leaves out further states, from −54 up."]}}